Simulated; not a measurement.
{"formula": "Sr2PuVO6", "space_group": "P2_1/c", "property": "relaxed structure and formation energy", "method": {"name": "r²SCAN+U (U = 1 eV on Pu and 1 eV on V)", "program": "dft", "known_error": "On 18 oxides and halides of Np and Pu in our tests, each left out of the fit of its elements' energies, it missed measured formation enthalpies by 0.04 eV per atom on average, but, partly against estimated enthalpies, it put some halides 0.05 to 0.27 too low."}, "notes": ["A learned potential took the relaxation's first steps, and DFT finished it. No distortion of lower symmetry was looked for, except any that an order of spins or orbitals brings, so the crystal may be unstable against one.", "The values with spin–orbit coupling rest on a further run, with no atom moved and the spins started along c. All the others leave it out.", "The hull is built from a list of measured and predicted phases of these elements, in the same method. Most of those were relaxed by a learned potential and then loosely by DFT, which in a few left the potential's cell as it was.", "The energies of the metals with a U, and of O₂, F₂ and Cl₂, each have a shift that is fitted to measured formation enthalpies.", "The density takes Pu's mass number as 244.", "A label such as O1 counts that element's sites, in the structure's order.", "The formation energy is relative to fcc Sr (ferromagnetic in r²SCAN, unlike the real metal; the moments lower that metal by about 8 meV per Sr atom), Pu's fitted energy, V's fitted energy and O₂'s fitted energy.", "Our list of phases has no other structure of this formula, so none was compared.", "The moments on plutonium are the spins alone, without the orbital moment, which opposes the spin and is usually as large or larger. The real moments on plutonium, and their order, may be quite different, or they may vanish.", "Plutonium has no stable isotope, so this crystal is radioactive.", "The formation energy isn't corrected for spin–orbit coupling.", "In our tests on oxides, the gap in r²SCAN with a U missed measured ones by 0.5 eV on average, and was about as often too wide as too narrow.", "r²SCAN+U can choose the wrong magnetic order, or give one to a crystal that really has none."], "caution": "Some of these results are doubtful; see the notes after them.", "values": {"formation_energy_eV_per_atom": -3.117, "energy_above_hull_meV_per_atom": 72, "band_gap_eV": 0.89, "gap_is_direct": false, "least_direct_gap_eV": 0.99, "density_g_per_cm3": 6.91, "volume_Å3_per_atom": 13.61, "magnetic_order": "ferromagnetic", "kind_of_order_is_decided_in_this_method": true, "net_moment_μB_per_formula_unit": 5.0, "band_gap_with_spin_orbit_eV": 0.81, "dimensions_of_bonding": 3, "is_polar": false, "nearest_neighbours_Å": {"V–O": 1.88, "Pu–O": 2.18, "Sr–O": 2.52}, "neighbours": {"Sr": "10 O at 2.52 to 3.23 Å [2 more O at 3.41 to 3.44 Å]", "Pu": "6 O (2 at 2.18, 2 at 2.19 and 2 at 2.27 Å) [PuO₆ octahedron]", "V": "6 O (2 at 1.88 and 4 at 1.99 Å) [VO₆ octahedron]", "O1": "1 V at 1.88 Å, 1 Pu at 2.27 Å and 3 Sr (1 at 2.55, 1 at 2.79 and 1 at 2.90 Å)", "O2": "1 V at 1.99 Å, 1 Pu at 2.18 Å and 3 Sr (1 at 2.56, 1 at 2.77 and 1 at 2.87 Å)", "O3": "1 V at 1.99 Å, 1 Pu at 2.19 Å and 4 Sr (2 at 2.52 to 2.66 and 2 at 3.22 to 3.23 Å)"}, "shortest_distances_of_other_pairs_Å": {"Sr–V": 3.4, "Sr–Pu": 3.4}, "lowest_mixture_of_other_formulas": [{"formula": "Sr16V12O39", "space_group": "P1", "share_of_atoms": 0.479, "formation_energy_eV_per_atom": -2.97, "structure_is_from": "the Materials Project"}, {"formula": "Sr2PuO4", "space_group": "Pbam", "share_of_atoms": 0.225, "formation_energy_eV_per_atom": -3.325, "structure_is_by_analogy": true}, {"formula": "PuO2", "space_group": "Fm-3m", "share_of_atoms": 0.204, "formation_energy_eV_per_atom": -3.613, "structure_is_from": "the Materials Project"}, {"formula": "Sr3V2O8", "space_group": "R-3m", "share_of_atoms": 0.093, "formation_energy_eV_per_atom": -3.057, "structure_is_from": "the Materials Project"}], "energy_above_that_mixture_meV_per_atom": 72}, "structure": {"cell": {"a": 5.724, "b": 5.809, "c": 10.041, "beta": 125.36}, "sites": [["Sr", "4e", 0.2428, 0.0328, 0.7503], ["Pu", "2a", 0, 0, 0], ["V", "2d", 0.5, 0, 0.5], ["O", "4e", 0.2034, 0.1922, 0.4642], ["O", "4e", 0.2591, 0.7269, 0.4618], ["O", "4e", 0.3328, 0.0155, 0.2626]], "relaxed_in": "r²SCAN+U (U = 1 eV on Pu and 1 eV on V)", "before_relaxation": {"source": "a calculated one from the Alexandria database", "space_group": "P2_1/c", "cell": {"a": 5.823, "b": 5.831, "c": 10.044, "beta": 125.41}, "sites": [["Sr", "4e", 0.2461, 0.0287, 0.7516], ["Pu", "2a", 0, 0, 0], ["V", "2d", 0.5, 0, 0.5], ["O", "4e", 0.1789, 0.2147, 0.4619], ["O", "4e", 0.2596, 0.7232, 0.4641], ["O", "4e", 0.3284, 0.0163, 0.2588]]}}, "notes_on_the_results": {"notes": ["Through its 10 O, Sr shares faces with 2 Sr, 2 Pu and 2 V, edges with 4 Sr, 2 Pu and 2 V, and corners with 8 Sr. Through its 6 O, Pu shares faces with 4 Sr, edges with 4 Sr, and corners with 6 V. Through its 6 O, V shares faces with 4 Sr, edges with 4 Sr, and corners with 6 Pu.", "The gap depends on the magnetic order: on the k-points of the final runs in r²SCAN+U, an order with opposed spins at +10.4 meV per Pu or V atom has a gap about 0.3 eV wider than the given order's.", "Occupations of the f and d shells' natural orbitals, out of 1 for each spin, with U = 1 eV on Pu and 1 eV on V: Pu, majority 0.99, 0.98 × 3, 0.21, 0.17, 0.14 and minority 0.13, 0.12, 0.10, 0.05 × 2, 0.04, 0.00; V, majority 0.96, 0.36, 0.31, 0.25, 0.24 and minority 0.32, 0.28, 0.17, 0.16, 0.11. These 5f orbitals are found without spin–orbit coupling, which would mix them, so the real states are combinations of them.", "The electrons with a U may settle in several states, and this is the lowest that a search found in this cell.", "The band gap is indirect, from the zone-boundary point k = (0.5, 0, −1) to Γ. Both edges of the gap belong to the majority spin. The least direct gap within one spin lies at a point near k = (0, 0, 0.4). Here k is in the reciprocal axes of the conventional cell."]}, "run_times": {"relaxation_and_ground_state": ["The learned potential PET-OMat, first guess at the structure, which DFT may not use (20 atoms): 9 s on 4 vCPUs (AMD EPYC).", "r²SCAN+U single point, 6 runs (20 atoms, spin-polarised): from 13 s (24 k-points, light settings) to 2.9 min (48 k-points, light settings) on 4 vCPUs, summing to 8.5 min.", "r²SCAN+U single point, 24 runs (spin-polarised): from 31 s (20 atoms, 60 k-points, light settings) to 9.9 min (40 atoms, 96 k-points) on 16 vCPUs (Intel Xeon), summing to 97 min.", "r²SCAN+U single point, 2 runs (spin-polarised): 10 min (40 atoms, 96 k-points) and 25 min (80 atoms, 48 k-points) on 32 vCPUs.", "r²SCAN+U search for the lowest filling of the orbitals, 2 runs (20 atoms, 8 k-points, spin-polarised, light settings): 25 s to 3.8 min each on 4 vCPUs.", "r²SCAN+U relaxation, with its SCF unconverged, 2 runs (spin-polarised): 2.2 min (20 atoms, 72 k-points, 1 step) and 3.8 min (40 atoms, 16 k-points) on 16 vCPUs (Intel Xeon).", "r²SCAN+U relaxation, 2 runs (spin-polarised): 19 min (20 atoms, 72 k-points, 11 steps) and 25 min (40 atoms, 16 k-points, 7 steps) on 16 vCPUs (Intel Xeon).", "r²SCAN+U relaxation (80 atoms, 48 k-points, spin-polarised, 6 steps): 48 min on 32 vCPUs (Intel Xeon).", "r²SCAN+U single point, with its SCF unconverged (40 atoms, 96 k-points, spin-polarised): 7.9 min on 16 vCPUs (Intel Xeon).", "r²SCAN+U single point with band energies, 4 runs (20 atoms, spin-polarised): from 27 s (48 k-points, bands at 19 k-points) to 2.4 min (192 k-points, bands at 161 k-points) on 16 vCPUs (Intel Xeon), summing to 5.6 min.", "r²SCAN+U+SOC single point with band energies (20 atoms, 48 k-points, bands at 19 k-points): 16 min on 16 vCPUs (Intel Xeon).", "Together these used 92 vCPU-hours."]}}